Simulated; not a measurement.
{"formula": "SrAgCl4", "space_group": "Pmmn", "property": "relaxed structure and formation energy", "method": {"name": "r²SCAN+rVV10", "program": "dft"}, "notes": ["A learned potential took the relaxation's first steps, and DFT finished it. No distortion of lower symmetry was looked for, except any that an order of spins or orbitals brings, so the crystal may be unstable against one.", "The hull is built from a list of measured and predicted phases of these elements, in the same method. Most of those were relaxed by a learned potential and then loosely by DFT, which in a few left the potential's cell as it was.", "In our tests the cohesive energies of 22 transition metals missed by 0.4 eV per atom on average, and a compound carries its elements' errors in proportion.", "The states at the Fermi level are averaged over about 0.1 eV.", "A label such as Cl1 counts that element's sites, in the structure's order.", "The formation energy is relative to fcc Ag, fcc Sr (ferromagnetic in r²SCAN+rVV10, unlike the real metal; the moments lower that metal by about 8 meV per Sr atom) and Cl₂ molecules.", "Our list of phases has no other structure of this formula, so none was compared."], "caution": "Some of these results are doubtful; see the notes after them.", "values": {"formation_energy_eV_per_atom": -1.707, "energy_above_hull_meV_per_atom": 46, "cohesive_energy_eV_per_atom": 3.43, "band_gap_eV": 0.0, "states_at_fermi_level_per_eV_per_atom": 0.12, "unenhanced_sommerfeld_coefficient_mJ_per_K2_per_mol_of_atoms": 0.29, "density_g_per_cm3": 3.64, "volume_Å3_per_atom": 25.67, "magnetic_order": "none", "dimensions_of_bonding": 3, "is_polar": false, "nearest_neighbours_Å": {"Ag–Cl": 2.39, "Sr–Cl": 2.97}, "neighbours": {"Ag": "5 Cl (1 at 2.39, 2 at 2.40 and 2 at 2.62 Å)", "Sr": "9 Cl at 2.97 to 3.13 Å", "Cl1": "1 Ag at 2.39 Å and 2 Sr at 3.04 Å", "Cl2": "2 Ag at 2.40 Å (177° apart) and 1 Sr at 3.11 Å", "Cl3": "1 Ag at 2.62 Å and 3 Sr (1 at 2.97 and 2 at 3.13 Å)"}, "shortest_distances_of_other_pairs_Å": {"Ag–Sr": 3.98}, "lowest_mixture_of_other_formulas": [{"formula": "SrCl2", "space_group": "Pnma", "share_of_atoms": 0.5, "formation_energy_eV_per_atom": -2.932, "structure_is_by_analogy": true}, {"formula": "Ag3Cl5", "space_group": "C2/m", "share_of_atoms": 0.444, "formation_energy_eV_per_atom": -0.621, "structure_is_by_analogy": true}, {"formula": "Cl2", "space_group": "Cmce", "share_of_atoms": 0.056, "formation_energy_eV_per_atom": -0.207, "structure_is_from": "the Materials Project"}], "energy_above_that_mixture_meV_per_atom": 46}, "structure": {"origin_choice": 2, "cell": {"a": 4.806, "b": 8.638, "c": 7.419}, "sites": [["Ag", "2a", 0.25, 0.25, 0.0621], ["Sr", "2b", 0.25, 0.75, 0.5108], ["Cl", "2a", 0.25, 0.25, 0.7395], ["Cl", "2b", 0.25, 0.75, 0.9306], ["Cl", "4e", 0.25, 0.0587, 0.3355]], "relaxed_in": "r²SCAN+rVV10", "before_relaxation": {"source": "a calculated one from the Alexandria database", "space_group": "Pmmn", "origin_choice": 2, "cell": {"a": 4.864, "b": 9.029, "c": 7.6}, "sites": [["Ag", "2a", 0.25, 0.25, 0.0805], ["Sr", "2b", 0.25, 0.75, 0.4901], ["Cl", "2a", 0.25, 0.25, 0.7596], ["Cl", "2b", 0.25, 0.75, 0.9043], ["Cl", "4e", 0.25, 0.0652, 0.352]]}}, "notes_on_the_results": {"notes": ["Through its 5 Cl, Ag shares faces with 2 Sr, and corners with 2 Ag (Ag–Cl–Ag 177°) and 4 Sr. Through its 9 Cl, Sr shares faces with 2 Ag and 2 Sr, edges with 4 Sr, and corners with 4 Ag.", "The SrCl₂ in the mixture lies 9 meV per atom below a measured form, which is in space group Fm-3m (COD 1541509).", "No lower state came from starting with parallel or opposed spins. The first, coarse run had moments, which died in the relaxation.", "Its electrons could fill whole bands, but these overlap the next by at least 1.46 eV.", "By the formula's charges, there are holes on its Ag or its anions, which r²SCAN+rVV10 may spread too far. So the real crystal may have moments or a gap, as most other salts with such holes do in our calculations."], "on_the_method": {"known_error": "On compounds with a large volume per atom in our tests, it missed measured formation enthalpies by 0.06 eV per atom and volumes by 1.7% on average. Its competing phases and elements may have used any of our builds. Put on one zero, their energies agreed within 0.13 meV per atom in nine of ten, but about one magnetic run in fifty ended in another state."}}, "run_times": {"relaxation_and_ground_state": ["The learned potential PET-MAD, first guess at the structure, which DFT may not use (12 atoms): 9 s on 4 vCPUs (AMD EPYC).", "r²SCAN+rVV10 single point, 8 runs (12 atoms): from 13 s (60 k-points, light settings) to 29 s (60 k-points, spin-polarised, light settings) on 4 vCPUs (Intel Xeon), summing to 2.5 min.", "r²SCAN+rVV10 single point, 5 runs: from 10 s (24 atoms, 36 k-points, spin-polarised, light settings) to 12 s (24 atoms, 30 k-points, spin-polarised, light settings) on 16 vCPUs, summing to 56 s.", "r²SCAN+rVV10 relaxation, 2 runs (12 atoms, 144 k-points, spin-polarised): 26 s (6 steps) and 43 s (8 steps) on 16 vCPUs (Intel Xeon).", "r²SCAN+rVV10 single point with band energies (12 atoms, 144 k-points, bands at 148 k-points): 14 s on 16 vCPUs (Intel Xeon).", "Together these used 48 vCPU-minutes."]}}